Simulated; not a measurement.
{"formula": "CaNi2In5", "space_group": "Immm", "property": "plasma frequency and Fermi velocity", "method": {"name": "r²SCAN", "program": "The DFT code and BoltzTraP2 26.3.1", "known_error": "In our tests on 28 metals, its plasma frequencies missed the measured ones by 13% in the median and were mostly too high, most of all in the magnets Fe and FeSn, at 1.7 and 2.6 times the measured."}, "notes": ["BoltzTraP2 interpolated the bands from 537 irreducible k-points. The sums over the Fermi surface are at 300 K, without spin–orbit coupling. The plasma frequency is Drude's, unscreened. All electrons are taken to have one mean free path λ, which isn't calculated. Correlations that make electrons heavier are left out."], "structure": {"cell": {"a": 4.263, "b": 7.586, "c": 10.629}, "sites": [["Ca", "2a", 0, 0, 0], ["Ni", "4j", 0.5, 0, 0.2655], ["In", "2d", 0.5, 0, 0.5], ["In", "8l", 0, 0.2009, 0.3451]], "relaxed_in": "r²SCAN", "starting_structure": "a calculated one from the Alexandria database"}, "values": {"plasma_frequency_eV": 4.53, "rms_fermi_velocity_1e5_m_per_s": 7.36, "resistivity_times_mean_free_path_1e-16_ohm_m2": 18.9, "lowest_plasma_frequency_eV": 4.07, "highest_plasma_frequency_eV": 4.94, "resistivity_times_mean_free_path_along_best_axis_1e-16_ohm_m2": 15.8, "resistivity_times_mean_free_path_along_worst_axis_1e-16_ohm_m2": 23.5}, "ground_state": {"method": "r²SCAN", "program": "dft", "energy_above_hull_meV_per_atom": 80, "magnetic_order": "none"}, "notes_on_the_results": {"notes": ["The plasma frequency is 4.94 eV along a, 4.52 along c and 4.07 along b, with a root mean square of 4.53. On their own k-mesh, these sums have 0.31 states per eV and atom at the Fermi level.", "The resistivity times λ is 15.8 × 10⁻¹⁶ Ω m² along a, 18.7 along c and 23.5 along b, with a harmonic mean of 18.9."]}, "run_times": {"this_property": ["r²SCAN single point with band energies (8 atoms, 288 k-points, bands at 98 k-points): 18 s on 4 vCPUs (AMD EPYC).", "r²SCAN single point with band energies, 4 runs (8 atoms, 288 k-points): from 11 s (bands at 244 k-points) to 21 s (bands at 320 k-points) on 16 vCPUs (AMD EPYC), summing to 71 s.", "BoltzTraP2, band interpolation and Boltzmann transport, 3 runs (8 atoms, 6 bands): from 9 s (98 irreducible k-points) to 11 s (244 irreducible k-points) on 4 vCPUs (AMD EPYC), summing to 30 s.", "Together these used 22 vCPU-minutes."]}}